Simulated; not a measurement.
{"material": "amorphous Ta₂₀Te₈₀ oxide", "nominal_atomic_percent": {"O": 67.74, "Ta": 6.45, "Te": 25.81}, "how_its_cells_were_made": "The learned potential PET-MAD-S 1.6 cooled 6 melts of about 98 atoms (starting temperature 2600 to 3300 K) at 57 to 72 K/ps, with its pressure corrected to DFT's, to 45% of their starting temperature, and then to 300 K in a few ps. VASP, in r²SCAN+rVV10 without spin, then relaxed each glass's atoms and volume at 0 K. Springs kept the hot anions from pairing. So fast a quench leaves more disorder than a real glass has, and the composition may really crystallise or unmix.", "cell": "Number 4 of 6. One cell's values scatter about the glass's.", "atoms_in_the_cell": {"O": 65, "Ta": 6, "Te": 25}, "structure": {"method": "A learned potential's quench, last relaxed in r²SCAN+rVV10 by our DFT code.", "cubic_cell_side_angstrom": 11.319, "positions_angstrom": {"O": [[11.27, 2.73, 2.95], [10.71, 4.55, 8.26], [7.93, 5.09, 9.12], [8.67, 10.41, 3.43], [0.41, 9.19, 8.56], [2.59, 9.5, 2.16], [5.84, 9.68, 3.57], [2.13, 9.65, 6.57], [0.3, 9.74, 3.79], [3.25, 4.39, 10.12], [9.88, 9.71, 10.62], [6.52, 5.08, 1.27], [3.18, 1.93, 9.82], [9.18, 2.83, 9.89], [10.67, 1.67, 0.73], [9.79, 1.29, 4.88], [6.35, 9.79, 10.96], [10.48, 7.85, 5.56], [7.01, 7.64, 2.4], [0.82, 3.15, 10.61], [8.68, 5.95, 3.45], [2.8, 5.26, 4.0], [0.71, 1.59, 8.37], [3.55, 10.63, 0.05], [8.89, 4.25, 1.46], [5.48, 0.88, 10.43], [9.33, 5.43, 6.14], [5.26, 2.59, 8.24], [5.47, 11.11, 8.08], [7.29, 10.46, 5.91], [4.58, 2.6, 1.04], [4.63, 8.82, 5.61], [7.69, 9.24, 8.52], [4.57, 5.85, 6.36], [8.62, 1.78, 2.63], [10.68, 7.5, 0.68], [6.91, 7.04, 7.35], [6.84, 5.2, 5.32], [0.77, 4.97, 5.96], [3.62, 6.29, 1.0], [8.25, 0.66, 11.16], [5.37, 6.02, 9.02], [11.32, 4.91, 1.26], [6.91, 3.57, 3.39], [11.28, 11.19, 6.76], [4.94, 1.23, 5.73], [1.21, 11.25, 10.04], [1.47, 8.71, 11.01], [2.39, 5.83, 8.02], [8.78, 0.37, 7.91], [4.53, 7.09, 3.42], [2.05, 1.47, 1.45], [2.58, 0.06, 4.21], [5.15, 8.62, 9.17], [3.18, 3.44, 6.19], [9.89, 6.99, 9.32], [2.4, 4.07, 1.76], [6.62, 0.11, 1.88], [1.15, 6.23, 10.42], [3.6, 2.38, 3.66], [2.69, 0.75, 7.09], [0.35, 6.98, 3.22], [1.03, 2.03, 5.42], [2.36, 7.22, 5.76], [3.16, 10.14, 8.85]], "Ta": [[2.71, 5.29, 5.85], [10.96, 8.36, 10.11], [2.96, 1.66, 5.5], [4.76, 10.46, 9.8], [0.87, 3.18, 1.29], [1.45, 10.86, 8.14]], "Te": [[10.84, 1.7, 6.52], [8.02, 6.22, 1.59], [10.9, 6.1, 6.93], [8.38, 4.44, 4.62], [6.11, 5.25, 7.34], [3.79, 1.26, 2.17], [4.03, 5.2, 2.42], [10.38, 8.23, 3.76], [1.68, 10.43, 0.44], [7.72, 10.36, 0.75], [3.39, 8.31, 6.94], [0.92, 6.59, 1.24], [7.04, 11.16, 3.91], [9.61, 4.91, 9.82], [2.26, 9.52, 3.99], [2.99, 6.25, 9.79], [7.42, 3.11, 1.63], [1.85, 3.12, 9.05], [6.14, 1.27, 7.17], [9.95, 1.17, 10.33], [5.98, 7.87, 4.24], [6.76, 7.6, 9.21], [10.31, 1.07, 3.03], [8.73, 10.01, 7.13], [4.92, 2.67, 10.28]]}}, "density": {"method": "The volume that VASP's r²SCAN+rVV10 gave after the learned potential's quench.", "known_error": "It was 4% from the measured density (root mean square) in 45 oxide glasses and dense films.", "g_per_cm3": 6.09}, "thermal_conductivity": {"method": "Calculated by the harmonic theory of Allen and Feldman, in r²SCAN+rVV10 without spin, by our plane-wave PAW DFT code. That relaxed the cell's atoms again at its volume, to 0.003 eV/Å, and found its force constants by perturbation theory, at 500 eV and Γ. They were interpolated to 4×4×4 wavevectors, with the long-ranged forces of the Born charges. A mode's diffusivity sums its couplings to the others by the heat flux, and we gave that sum's delta function a Gaussian's standard deviation of 0.98 meV, which is four spacings of the lower half of the modes. The modes have Bose–Einstein statistics, and the structure is frozen at every temperature. Anharmonicity, the long free paths of sound waves, any electrons' heat and a film's interfaces are left out.", "known_error": "It usually reads low, and it failed its check on films. For about 55 bulk oxide glasses at room temperature, it gave a median 0.8 of the measured value, and 0.65 to 1.1 for eight in ten. About a quarter of those were measured as diffusivities, which we multiplied by our own heat capacities. For 19 oxide and nitride films the median was 0.8 too, but that range was 0.5 to 1.6, and it predicted the changes between one laboratory's films no better than assuming none. In–Zn and In–Ga–Zn oxides read 0.45 to 0.75, and no oxide of Hf or Zr could be checked. Other temperatures are nearly unchecked, and the cold values can be much lower still, as Si₃N₄'s was at 100 K.", "at_300_k_w_per_m_k": 0.513, "along_x_y_and_z_at_300_k_w_per_m_k": [0.459, 0.507, 0.573], "by_temperature_w_per_m_k": {"100 K": 0.289, "150 K": 0.376, "200 K": 0.437, "250 K": 0.481, "300 K": 0.513, "400 K": 0.555, "500 K": 0.579, "600 K": 0.594}}, "dielectric_response": {"method": "Perturbation theory in r²SCAN+rVV10 by our DFT code, on a shifted 2×2×2 mesh, with the ions' part from the harmonic modes at Γ. One soft mode can dominate that part in a cell.", "known_error": "These weren't themselves checked against measurements. In 356 oxide cells both constants were a median 2% above those of a method in VASP, whose static constant erred by about 25% against measured oxides. That one was 1.6 to 1.8 times too high for five of nine films with much La or Zr, and only 0.4 to 0.6 of the four highest measured constants, those of Nb₂O₅, SrTa₂O₆, LaLuO₃ and a bismuth borate.", "electronic_dielectric_constant": 4.66, "static_dielectric_constant": 23.0, "mean_born_charges_e": {"O": -2.32, "Ta": 6.74, "Te": 4.42}}, "run_times": ["r²SCAN+rVV10 relaxation, perturbation theory with a field and Allen–Feldman sums in our DFT code (96 atoms): 655 s on 16 vCPUs (AMD EPYC)."]}